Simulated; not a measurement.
{"formula": "Na4HgSe3", "space_group": "Cc", "property": "electric field gradients and quadrupole couplings", "method": {"name": "r²SCAN+rVV10", "program": "dft", "known_error": "These runs use's own PAW data, which differ from the ground state's."}, "notes": ["The gradients are for atoms at rest. Vzz is the tensor's principal value of largest size. A coupling is the size of eQVzz/h, for the isotope's tabulated quadrupole moment Q (Stone, IAEA, INDC(NDS)-0833, 2021). A site's number counts its element's sites in the structure's order.", "Spin–orbit coupling is left out, which can move the gradients at and beside Hg. In our tests it moved some heavy elements' by next to nothing, and Bi's in Bi₂Se₃ by over half.", "We haven't compared a gradient at Hg with measurement, so the known error doesn't cover it.", "The remaining notes are on the crystal's structure and ground state.", "The gap in r²SCAN+rVV10 is typically 20 to 30% too narrow, by our tests."], "caution": "The crystal's structure or ground state is in some doubt; see the notes after the results.", "structure": {"cell": {"a": 14.759, "b": 7.005, "c": 9.568, "beta": 115.49}, "sites": [["Na", "4a", 0, 0.1551, 0], ["Na", "4a", 0.0657, 0.2928, 0.718], ["Na", "4a", 0.2201, 0.2265, 0.4833], ["Na", "4a", 0.3808, 0.2247, 0.8694], ["Hg", "4a", 0.2347, 0.3172, 0.1235], ["Se", "4a", 0.0665, 0.4849, 0.4592], ["Se", "4a", 0.2039, -0.0014, 0.2277], ["Se", "4a", 0.3972, 0.483, 0.1571]], "relaxed_in": "r²SCAN+rVV10", "starting_structure": "a calculated one from the Alexandria database"}, "values": {"sites": {"Na1": {"Vzz_1e21_V_per_m2": -1.17, "asymmetry": 0.58, "isotope": "23Na", "quadrupole_coupling_size_MHz": 2.93, "highest_NQR_line_MHz": 1.55}, "Na2": {"Vzz_1e21_V_per_m2": 1.19, "asymmetry": 0.73, "isotope": "23Na", "quadrupole_coupling_size_MHz": 3.0, "highest_NQR_line_MHz": 1.63}, "Na3": {"Vzz_1e21_V_per_m2": -0.83, "asymmetry": 0.45, "isotope": "23Na", "quadrupole_coupling_size_MHz": 2.09, "highest_NQR_line_MHz": 1.08}, "Na4": {"Vzz_1e21_V_per_m2": -0.66, "asymmetry": 0.6, "isotope": "23Na", "quadrupole_coupling_size_MHz": 1.66, "highest_NQR_line_MHz": 0.876}, "Hg": {"Vzz_1e21_V_per_m2": 58.9, "asymmetry": 0.29, "Vzz_axis": "at 88° to its shortest bond (to Se)", "isotope": "201Hg", "quadrupole_coupling_size_MHz": 551, "highest_NQR_line_MHz": 279}, "Se1": {"Vzz_1e21_V_per_m2": 23.1, "asymmetry": 0.23}, "Se2": {"Vzz_1e21_V_per_m2": 26.4, "asymmetry": 0.1}, "Se3": {"Vzz_1e21_V_per_m2": 23.2, "asymmetry": 0.3}}}, "ground_state": {"method": "r²SCAN+rVV10", "program": "dft", "energy_above_hull_meV_per_atom": 52, "magnetic_order": "none"}, "notes_on_the_results": {"notes": ["The remaining notes are on the crystal's structure and ground state.", "The crystal's relaxation moved far from the starting structure."]}, "run_times": {"this_property": ["r²SCAN+rVV10 single point with electric field gradients (16 atoms, 100 k-points): 1.7 min on 4 vCPUs (Intel Xeon)."]}}